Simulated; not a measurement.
{"formula": "LaYNi2Ge4", "space_group": "Amm2", "property": "relaxed structure and formation energy", "method": {"name": "r²SCAN", "program": "dft", "known_error": "On alloys and other crystals with few anions or none in our tests, it missed measured formation enthalpies by 0.05 eV per atom and volumes by 1.5% on average. Its competing phases and elements may have used any of our builds. Put on one zero, their energies agreed within 0.13 meV per atom in nine of ten, but about one magnetic run in fifty ended in another state."}, "notes": ["A learned potential took the relaxation's first steps, and DFT finished it. No distortion of lower symmetry was looked for, except any that an order of spins or orbitals brings, so the crystal may be unstable against one.", "The hull is built from a list of measured and predicted phases of these elements, in the same method. Most of those were relaxed by a learned potential and then loosely by DFT, which in a few left the potential's cell as it was.", "In our tests the cohesive energies of 22 transition metals missed by 0.4 eV per atom on average, and a compound carries its elements' errors in proportion.", "The states at the Fermi level are averaged over about 0.1 eV.", "A label such as Ni1 counts that element's sites, in the structure's order.", "Our list of phases has no other structure of this formula, so none was compared."], "structure": {"cell": {"a": 4.184, "b": 4.214, "c": 16.755}, "sites": [["La", "2a", 0, 0, 0], ["Y", "2b", 0.5, 0, 0.2176], ["Ni", "2a", 0, 0, 0.7885], ["Ni", "2b", 0.5, 0, 0.4261], ["Ge", "2a", 0, 0, 0.3564], ["Ge", "2a", 0, 0, 0.6524], ["Ge", "2b", 0.5, 0, 0.5676], ["Ge", "2b", 0.5, 0, 0.8555]], "relaxed_in": "r²SCAN", "before_relaxation": {"source": "a calculated one from the Open Quantum Materials Database", "space_group": "Amm2", "cell": {"a": 4.224, "b": 4.226, "c": 16.807}, "sites": [["La", "2a", 0, 0, 0], ["Y", "2b", 0.5, 0, 0.216], ["Ni", "2a", 0, 0, 0.7876], ["Ni", "2b", 0.5, 0, 0.4257], ["Ge", "2a", 0, 0, 0.3561], ["Ge", "2a", 0, 0, 0.6512], ["Ge", "2b", 0.5, 0, 0.5668], ["Ge", "2b", 0.5, 0, 0.8551]]}}, "values": {"formation_energy_eV_per_atom": -0.772, "energy_above_hull_meV_per_atom": 5, "cohesive_energy_eV_per_atom": 4.88, "band_gap_eV": 0.0, "states_at_fermi_level_per_eV_per_atom": 0.42, "unenhanced_sommerfeld_coefficient_mJ_per_K2_per_mol_of_atoms": 1.0, "density_g_per_cm3": 7.15, "volume_Å3_per_atom": 18.46, "magnetic_order": "none", "dimensions_of_bonding": 3, "is_polar": true, "nearest_neighbours_Å": {"Ni–Ge": 2.28, "Y–Ge": 3.13, "La–Ge": 3.18}, "neighbours": {"La": "10 Ge (4 at 3.18, 4 at 3.20 and 2 at 3.31 Å) and 4 Ni at 3.22 Å", "Y": "10 Ge (4 at 3.13, 4 at 3.16 and 2 at 3.28 Å) and 4 Ni at 3.20 Å", "Ni1": "5 Ge (1 at 2.28, 2 at 2.37 and 2 at 2.39 Å) and 4 Y at 3.20 Å", "Ni2": "5 Ge (1 at 2.37, 2 at 2.40 and 2 at 2.42 Å) and 4 La at 3.22 Å", "Ge1 and Ge4": "4 Ni at 2.37 to 2.42 Å, 4 Ge at 2.97 Å, 2 Y at 3.13 Å and 2 La at 3.20 Å", "Ge2": "1 Ni at 2.28 Å, 2 Ge at 2.53 Å, 4 Y at 3.16 Å and 2 La at 3.31 Å", "Ge3": "1 Ni at 2.37 Å, 2 Ge at 2.53 Å, 4 La at 3.18 Å and 2 Y at 3.28 Å"}, "shortest_distances_of_other_pairs_Å": {"Ni–Ni": 3.76}, "lowest_mixture_of_other_formulas": [{"formula": "LaNiGe2", "space_group": "Cmcm", "share_of_atoms": 0.5, "formation_energy_eV_per_atom": -0.809, "structure_is_from": "the Materials Project"}, {"formula": "YNiGe2", "space_group": "Cmcm", "share_of_atoms": 0.5, "formation_energy_eV_per_atom": -0.745, "structure_is_from": "the Materials Project"}], "energy_above_that_mixture_meV_per_atom": 5}, "notes_on_the_results": {"notes": ["The formation energy is relative to double hcp La, hcp Y (ferromagnetic in r²SCAN, unlike the real metal; the moments lower that metal by about 40 meV per Y atom), ferromagnetic fcc Ni and diamond Ge.", "No lower state came from starting with parallel or opposed spins."]}, "run_times": {"relaxation_and_ground_state": ["The learned potential PET-OMat, first guess at the structure, which DFT may not use (8 atoms): 11 s on 4 vCPUs (Intel Xeon).", "r²SCAN single point, 8 runs (8 atoms): from 14 s (280 k-points, light settings) to 31 s (576 k-points) on 4 vCPUs (AMD EPYC), summing to 3.2 min.", "r²SCAN single point, 4 runs (16 atoms, spin-polarised, light settings): from 24 s (140 k-points) to 44 s (144 k-points) on 16 vCPUs (AMD EPYC), summing to 2.0 min.", "r²SCAN relaxation, 2 runs (8 atoms, 5 steps): 13 s (280 k-points) and 20 s (576 k-points) on 16 vCPUs (AMD EPYC).", "r²SCAN single point with band energies (8 atoms, 320 k-points, bands at 258 k-points): 19 s on 16 vCPUs (AMD EPYC).", "Together these used 60 vCPU-minutes."]}}